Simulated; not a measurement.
{"formula": "MoF4", "space_group": "P1", "property": "electronic permittivity and Born charges", "method": {"name": "HSE06 perturbation theory, with the ions held, on the structure from r²SCAN+U+rVV10 (U = 2.7 eV on Mo), in its magnetic order", "program": "dft", "known_error": "In our tests of HSE06 on 15 magnetic insulators, beside four in which it gave no value or didn't finish, the electronic permittivity was typically 6% from the measured one, and no crystal's mean error was much over 10%, except in two compounds of Eu, whose values were 20 and 51% too high, but no tested crystal was made of layers or chains or had a moment on a 4d or 5d metal."}, "notes": ["The indices and the reflectance, at normal incidence, hold well below the gap and above the vibrations, and the polarisability is by Clausius and Mossotti's relation. A single permittivity is a mean over directions, and the single index and the reflectance follow from the mean electronic permittivity. The principal indices are listed lowest first, and the birefringence is their spread.", "Tensors have x along a and y in the plane of a and b, and a Born tensor is that of the atom at its site's listed position, with a row for each direction of the field. An element's sites are numbered in the structure's order.", "The structure's stability wasn't tested in HSE06.", "The remaining notes are on the crystal's structure and ground state.", "r²SCAN+U+rVV10 can choose the wrong magnetic order, or give one to a crystal that really has none."], "caution": "The crystal's structure or ground state is in some doubt; see the notes after the results.", "structure": {"cell": {"a": 4.915, "b": 5.225, "c": 5.574, "alpha": 117.47, "beta": 102.42, "gamma": 90.01}, "sites": [["Mo", "1a", 0, 0, 0], ["Mo", "1a", 0.4451, 0.5024, 0.0048], ["F", "1a", 0.1661, 0.6352, 0.7659], ["F", "1a", 0.1656, 0.136, 0.7656], ["F", "1a", 0.2741, 0.3773, 0.2508], ["F", "1a", 0.287, 0.8777, 0.251], ["F", "1a", 0.6153, 0.3559, 0.7105], ["F", "1a", 0.6915, 0.8492, 0.6977], ["F", "1a", 0.7554, 0.3244, 0.1664], ["F", "1a", 0.7676, 0.8293, 0.1669]], "relaxed_in": "r²SCAN+U+rVV10 (U = 2.7 eV on Mo)", "starting_structure": "a calculated one from the Materials Project"}, "values": {"electronic_permittivity": 2.79, "refractive_index": 1.67, "principal_refractive_indices": [1.526, 1.728, 1.745], "birefringence": 0.219, "reflectance_below_the_gap": 0.063, "electronic_polarisability_Å3_per_formula_unit": 5.49, "electronic_permittivity_tensor": [[3.05, 0, 0.01], [0, 2.99, 0], [0.01, 0, 2.33]], "born_charges_e": [{"site": "Mo1", "mean": 4.32, "tensor": [[5.13, 0.03, -0.04], [-0.03, 4.83, 0.01], [0.29, 0.01, 2.99]]}, {"site": "Mo2", "mean": 4.33, "tensor": [[5.14, -0.03, 0.06], [0.02, 4.83, 0.01], [-0.28, 0.01, 3.01]]}, {"site": "F1", "mean": -1.1, "tensor": [[-1.19, 0.87, 0.01], [0.88, -1.45, 0], [0.01, -0.01, -0.66]]}, {"site": "F2", "mean": -1.1, "tensor": [[-1.19, -0.87, 0], [-0.87, -1.45, 0], [0, 0, -0.66]]}, {"site": "F3", "mean": -1.09, "tensor": [[-1.15, -0.85, 0.01], [-0.76, -1.39, -0.02], [-0.01, -0.03, -0.74]]}, {"site": "F4", "mean": -1.09, "tensor": [[-1.15, 0.85, 0], [0.76, -1.38, 0], [-0.02, 0, -0.74]]}, {"site": "F5", "mean": -0.86, "tensor": [[-1.1, 0.01, 0.59], [0, -0.48, 0], [0.5, 0, -0.99]]}, {"site": "F6", "mean": -0.9, "tensor": [[-1.07, -0.01, -0.64], [0, -0.48, 0], [-0.54, -0.01, -1.14]]}, {"site": "F7", "mean": -1.25, "tensor": [[-1.71, 1.08, 0.01], [1.12, -1.51, 0], [0.02, -0.01, -0.53]]}, {"site": "F8", "mean": -1.25, "tensor": [[-1.71, -1.08, 0.01], [-1.11, -1.51, 0.02], [0.02, 0.03, -0.53]]}]}, "ground_state": {"method": "r²SCAN+U+rVV10", "program": "dft", "energy_above_hull_meV_per_atom": 22, "magnetic_order": "antiferromagnetic"}, "notes_on_the_results": {"notes": ["Light that passes straight through the layers has indices of 1.728 and 1.745, which differ by 0.017.", "The remaining notes are on the crystal's structure and ground state.", "The crystal's relaxation moved far from the starting structure.", "The crystal's structure is within 0.1 Å of space group Cm.", "Another structure of this formula, one built by analogy with a form of CrF₄, in space group C2/c, lies 8 meV per atom below the crystal.", "A U works against bonds between atoms of Mo or W, and favours moments in their place. In this crystal, atoms of Mo or W have moments, and their polyhedra share edges or faces. Not all such neighbours really bond. But if these do, their moments, their couplings and the gap may be false, and a form with shorter bonds may be more stable.", "The gap in r²SCAN+U+rVV10 may be too narrow, but a U on Mo or W can also open a gap in a crystal that is really a metal."]}, "run_times": {"this_property": ["HSE06 single point (20 atoms, 24 k-points, spin-polarised): 6.4 min on 16 vCPUs (Intel Xeon).", "HSE06 DFPT permittivity and Born charges with their ground state (20 atoms, 24 k-points, further k-points of its own for the field's response, spin-polarised): 11 min on 32 vCPUs (Intel Xeon).", "Together these used 7.8 vCPU-hours."]}}